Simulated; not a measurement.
{"formula": "In2NpSbO8", "space_group": "Cmmm", "property": "relaxed structure and formation energy", "method": {"name": "r²SCAN", "program": "dft", "known_error": "On compounds of Pa to Cm in our tests, with or without rVV10, it missed over 50 measured formation enthalpies by 0.07 to 0.08 eV per atom and 147 volumes by 2.2% on average."}, "notes": ["A learned potential took the relaxation's first steps, and DFT finished it. No distortion of lower symmetry was looked for, except any that an order of spins or orbitals brings, so the crystal may be unstable against one.", "The values with spin–orbit coupling rest on a further run, with no atom moved and the spins started along c. All the others leave it out. With Pa to Cm we haven't tested the coupling's effect on the formation energy against measurement, and it can differ much between functionals and between programs.", "The hull is built from a list of measured and predicted phases of these elements, in the same method. Most of those were relaxed by a learned potential and then loosely by DFT, which in a few left the potential's cell as it was.", "In our tests the cohesive energies of Th to Cm missed by up to 1 eV per atom.", "A label such as O1 counts that element's sites, in the structure's order.", "Our list of phases has no other structure of this formula, so none was compared.", "A partly filled 5f shell has several states in r²SCAN, and a calculation can end in one that is up to 0.1 eV per atom above the lowest, with another gap and another ranking of the magnetic orders.", "The moments on neptunium are the spins alone, without the orbital moment, which opposes the spin and is usually as large or larger. The real moments on neptunium, and their order, may be quite different, or they may vanish.", "Neptunium has no stable isotope, so this crystal is radioactive.", "Its gap is called direct or indirect in the zone of the magnetic cell, which is twice as large as the crystal's primitive cell and folds its bands. r²SCAN puts the filled 5f levels of neptunium too high and the empty ones too low, so the real gap may be much wider than r²SCAN's, as it was by 1.5 to 2 eV in our tests of three dioxides.", "With spin–orbit coupling a gap in r²SCAN is usually too narrow, so it needn't be nearer the real one than the gap without.", "r²SCAN can choose the wrong magnetic order, or give one to a crystal that really has none."], "structure": {"cell": {"a": 6.723, "b": 6.865, "c": 6.757}, "sites": [["In", "4k", 0, 0, 0.2624], ["Np", "2b", 0.5, 0, 0], ["Sb", "2c", 0.5, 0, 0.5], ["O", "4g", 0.1973, 0, 0], ["O", "4h", 0.2088, 0, 0.5], ["O", "8n", 0, 0.3136, 0.2695]], "relaxed_in": "r²SCAN", "before_relaxation": {"source": "a calculated one from the Alexandria database", "space_group": "Cmmm", "cell": {"a": 6.829, "b": 7.008, "c": 6.763}, "sites": [["In", "4k", 0, 0, 0.2597], ["Np", "2b", 0.5, 0, 0], ["Sb", "2c", 0.5, 0, 0.5], ["O", "4g", 0.198, 0, 0], ["O", "4h", 0.2079, 0, 0.5], ["O", "8n", 0, 0.3148, 0.2645]]}}, "values": {"formation_energy_eV_per_atom": -2.177, "energy_above_hull_meV_per_atom": 37, "cohesive_energy_eV_per_atom": 5.05, "band_gap_eV": 1.16, "gap_is_direct": false, "least_direct_gap_eV": 1.23, "density_g_per_cm3": 7.63, "volume_Å3_per_atom": 12.99, "magnetic_order": "antiferromagnetic", "kind_of_order_is_decided_in_this_method": true, "net_moment_μB_per_formula_unit": 0.0, "formation_energy_with_spin_orbit_eV_per_atom": -2.184, "band_gap_with_spin_orbit_eV": 1.04, "dimensions_of_bonding": 3, "is_polar": false, "nearest_neighbours_Å": {"Sb–O": 1.96, "Np–O": 2.04, "In–O": 2.13}, "neighbours": {"In": "6 O (2 at 2.13, 2 at 2.15 and 2 at 2.21 Å) [InO₆ octahedron, angles 74 to 102°]", "Np": "6 O (2 at 2.04 and 4 at 2.23 Å) [NpO₆ octahedron, angles 70 to 110°]", "Sb": "6 O (2 at 1.96 and 4 at 2.02 Å) [SbO₆ octahedron, angles 79 to 101°]", "O1": "1 Np at 2.04 Å and 2 In at 2.21 Å", "O2": "1 Sb at 1.96 Å and 2 In at 2.13 Å", "O3": "1 Sb at 2.02 Å, 1 In at 2.15 Å and 1 Np at 2.23 Å"}, "shortest_distances_of_other_pairs_Å": {"In–In": 3.21, "Np–Sb": 3.38, "In–Sb": 3.73, "In–Np": 3.8}, "lowest_mixture_of_other_formulas": [{"formula": "InSbO4", "space_group": "P2_1/c", "share_of_atoms": 0.5, "formation_energy_eV_per_atom": -1.723, "structure_is_from": "Alexandria"}, {"formula": "Np2O5", "space_group": "C2/c", "share_of_atoms": 0.292, "formation_energy_eV_per_atom": -3.315, "structure_is_from": "the Materials Project"}, {"formula": "In2O3", "space_group": "Ia-3", "share_of_atoms": 0.208, "formation_energy_eV_per_atom": -1.851, "structure_is_from": "the Materials Project"}], "energy_above_that_mixture_meV_per_atom": 37}, "notes_on_the_results": {"notes": ["Through its 6 O, In shares edges with 2 In, and corners with 4 Np and 4 Sb. Through its 6 O, Np shares edges with 2 Sb, and corners with 8 In. Through its 6 O, Sb shares edges with 2 Np, and corners with 8 In.", "The formation energy is relative to tetragonal In, α-Np, rhombohedral Sb and O₂ molecules."]}, "run_times": {"relaxation_and_ground_state": ["The learned potential PET-OMat, first guess at the structure, which DFT may not use (12 atoms): 6 s on 4 vCPUs (AMD EPYC).", "r²SCAN single point, 10 runs: from 11 s (12 atoms, 72 k-points, light settings) to 78 s (12 atoms, 256 k-points, spin-polarised) on 4 vCPUs (Intel Xeon), summing to 7.2 min.", "r²SCAN single point, 9 runs (spin-polarised): from 15 s (24 atoms, 48 k-points, light settings) to 34 s (24 atoms, 54 k-points, light settings) on 16 vCPUs (Intel Xeon), summing to 3.6 min.", "r²SCAN relaxation (12 atoms, 108 k-points, spin-polarised, 7 steps): 59 s on 16 vCPUs (Intel Xeon).", "r²SCAN single point with band energies, 3 runs (24 atoms, spin-polarised): from 14 s (16 k-points, bands at 12 k-points) to 94 s (128 k-points, bands at 94 k-points) on 16 vCPUs, summing to 2.3 min.", "r²SCAN+SOC single point with band energies, 2 runs (24 atoms, 16 k-points): 4.8 min (bands at 12 k-points) and 25 min (with a search for the band edges over many further k-points) on 16 vCPUs (Intel Xeon).", "Together these used 10 vCPU-hours."]}}